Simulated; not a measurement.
{"formula": "ZrMoN", "space_group": "P4/nmm", "property": "phonon-limited electrical resistivity", "method": {"name": "Harmonic phonons and their coupling to the electrons by linear response in r²SCAN, without spin–orbit coupling, and then the Boltzmann equation, whose result our own script scales to the converged plasma energy", "program": "dft", "known_error": "In our tests it gave 0.35 to 1.6 times the measured resistivities of 37 compounds, and typically 0.85 times."}, "notes": ["The mesh of phonons stands for a supercell 12 Å wide. The electrons' smearing of 0.4 eV, with which the phonons were calculated, can hide a weak charge-density wave. For the sums over the Fermi surface, the phonons and their coupling were interpolated onto a much denser mesh.", "The resistivity that is given without an axis is the inverse of the conductivity's mean over directions, the mean free path is a mean too, and the plasma energy a root mean square.", "In our tests on 20 superconductors, λ in r²SCAN was typically 1.5 times the value inferred from experiment."], "caution": "Some of these results are doubtful; see the notes after them.", "structure": {"origin_choice": 2, "cell": {"a": 3.215, "c": 7.812}, "sites": [["Zr", "2c", 0.25, 0.25, 0.1567], ["Mo", "2c", 0.25, 0.25, 0.5839], ["N", "2c", 0.25, 0.25, 0.8654]], "relaxed_in": "r²SCAN", "starting_structure": "a calculated one from the Alexandria database"}, "values": {"resistivity_300K_microohm_cm": 19, "resistivity_by_axis_300K_microohm_cm": {"a": 18, "c": 21}, "resistivity_rise_300K_percent_per_K": 0.42, "resistivity_77K_microohm_cm": 1.7, "resistivity_of_8nm_wire_along_best_of_three_axes_300K_microohm_cm": 36, "current_weighted_mean_free_path_300K_nm": 7.2, "drude_lifetime_300K_fs": 10, "electronic_thermal_conductivity_by_wiedemann_franz_300K_W_per_m_K": 38, "plasma_energy_eV": 5.0, "plasma_energy_by_axis_eV": {"a": 5.2, "c": 4.7}, "root_mean_square_fermi_speed_1e6_m_per_s": 0.55, "states_of_both_spins_at_fermi_level_per_eV_per_atom": 0.42, "electron_phonon_coupling_lambda": 0.47, "transport_electron_phonon_coupling": 0.49, "phonon_energy_below_which_half_of_the_transport_coupling_lies_meV": 27, "phonon_energy_below_which_half_of_the_resistivity_at_77K_lies_meV": 21}, "ground_state": {"method": "r²SCAN", "program": "dft", "energy_above_hull_meV_per_atom": 27, "magnetic_order": "none"}, "notes_on_the_results": {"notes": ["In μΩ cm, the resistivity is 1207 times the transport coupling, λ_tr, over the square of the plasma energy in eV, times 0.86 for how fully 300 K excites the phonons, and times 0.94 for the rest: the current favours the states that scatter least, and the bands change within kT of the Fermi level. The rise with temperature and the value at 77 K are by Ziman's formula, which at 77 K lay 10 to 80% above the full Boltzmann equation in our tests.", "The wire is a square one along a, the best of three directions at right angles, whose walls scatter every electron diffusely. Wires in other directions may differ: in our two tests on cubic metals, they gave up to 7% more in NiAl, and about twice as much in ReO₃.", "The mean free path isn't scaled to the converged plasma energy, and its convergence with the mesh for the Fermi surface wasn't checked. With an eighth of the points on the mesh for the Fermi surface, the resistivity comes out within 1%, and the wire's differs by under 1%. The full mesh's density of states is within 3% of the converged one. The phonons' own mesh wasn't refined. At q = (0, 0, 0.5), q = (0.5, 0, 0.5) and q = (0.5, 0.5, 0.5) in the reciprocal axes of the cell that is given, where a distortion would double the primitive cell, the phonons are merely interpolated, so an instability there could be missed."]}, "run_times": {"this_property": ["r²SCAN single point, 2 runs (6 atoms): 2 s (100 k-points) and 7 s (1,152 k-points) on 4 vCPUs (Intel Xeon 6975P-C).", "r²SCAN relaxation (6 atoms, 486 k-points, 5 steps): 10 s on 4 vCPUs (Intel Xeon Platinum 8488C).", "r²SCAN DFPT electron–phonon coupling with its ground state, Boltzmann resistivity and Eliashberg equations (6 atoms, 432 k-points, 16-point q-mesh, 8,192-point fine k- and q-mesh): 14 min on 16 vCPUs (AMD EPYC).", "Together these used 3.7 vCPU-hours."]}}